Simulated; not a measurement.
{"material": "Gd on AlSb(110)", "family": "semiconductors under one contact", "design": {"semiconductor": "AlSb", "face": "(110)", "contact": "Gd"}, "name": "Gd on AlSb(110)", "semiconductor": "AlSb", "semiconductor_face": "(110)", "contact": "Gd", "contact_structure": "hcp", "contact_space_group": "P6_3/mmc", "spin": "none, so any magnetic order is left out", "terminating_element": null, "segregated_element": null, "method": "Periodic cells of alternating semiconductor and contact, each with two interfaces and its own orientation of the contact, which takes the strain. The learned potential PET-MAD chose each cell's endings and arrangement. Our DFT code then relaxed all but the semiconductor's middle in r²SCAN (PAW, 480 eV). A barrier joins r²SCAN's Fermi level to the bulk's HSE06 band edges through the electrostatic potential in that middle, with spin–orbit coupling in the valence edge. It and the interface energy are means of the cell's two interfaces. The interface energy is against the bulk semiconductor and the strained contact, whose strain energy is the learned potential's, at the chemical potentials given, which are in the middle of any range that is left free, and against the pure element for any added atoms. That with no reservoir has each cell at the potentials that favour it least, of those that the two crystals allow. A relaxation has settled once its forces are under 0.12 eV/Å and the next step promises under 0.03 eV, or once they are under 0.35 eV/Å and two steps have gained under 0.03 eV.", "check_against_measurements": {"summary": "The calculated electron barriers were compared with 84 published values, for cleanly laid metals and a few silicides on 16 semiconductors, and their difference between two semiconductors under one contact was 0.42 eV off (root mean square), or 0.38 eV without two partly finished cases. Diamond, SiC, GaN and ZnO were then set aside, as their barriers had been 0.6 to 1.2 eV off in separate checks of changing the contact, and on the other eleven it was 0.30 eV off, against 0.58 eV for predicting none, with barriers that were 0.16 eV too low on average, and nearly 0.4 eV on ZnS, ZnTe and CdTe. The difference between two contacts on one III–V crystal was worse than predicting none, and so was that between two nitrides or other such compounds on Si or Ge. On Ge, counting a later comparison, six of the seven contacts that were calculated under 0.35 eV measure 0.49 to 0.60. The ordered alloys, InAs, GaSb, AlSb, AlP, BP, BAs, BeTe, CdSe, the polar faces of CdS, compound contacts on any of these but Si and Ge, hole barriers, interface energies and the effect of changing the face are unchecked.", "properties": {"electron barrier": {"bar": "missed, with an error in a change of 0.42 eV, against a bar of 0.40 and 1.50 for predicting no change, once two partly finished cases are counted", "least_change_taken_as_resolved": "0.45 eV"}}, "failed": {"a barrier's change between two contacts on one III–V crystal": "an error in a change of 0.22 eV, against a bar of 0.40 and 0.17 for predicting no change", "a barrier's change between two nitrides or other such compounds on Si or Ge": "an error in a change of 0.36 eV, against a bar of 0.40 and 0.26 for predicting no change"}}, "known_limit": "Where our DFT code holds a lanthanide's 4f shell in the core, it uses pslibrary's PAW files with an added f projector. That projector was set by agreement with VASP, so a repeat in VASP isn't wholly independent.", "notes": ["the 4f electrons of Gd are held in the core, as for a trivalent atom", "every interface is clean and at 0 K; the search lets the outer 3 to 4 Å of each crystal mix, which for a reactive metal can take up most or all of the contact, as that may be only 11 Å thick", "the search is short and can miss the lowest arrangement, and the barriers have no image lowering or band bending", "the k-mesh is shifted to leave out the zone's centre, so states at a band's very edge aren't sampled; a negative barrier means that the Fermi level lies in the band, and its size is rough", "VASP supplied the band edges' small steps from the k-mesh to the true extrema, and the spin–orbit shift", "the learned potential was given Y in place of Gd"], "caution": "Some of these results are doubtful; see the notes after them.", "electron_barrier_eV": 0.79, "hole_barrier_eV": 0.79, "hse06_band_gap_eV": 1.57, "interface_energy_J_per_m2": -1.96, "interface_energy_with_no_reservoir_J_per_m2": -1.89, "values_are": "means over the cells", "cells_without_a_result": 0, "barrier_standard_error_eV": 0.1, "barrier_standard_error_is": "from the 0.14 eV by which such a contact's cells usually scatter", "chemical_potentials_against_the_elements_eV": {"Al": -0.27, "Sb": -0.27, "Gd": 0.0}, "cells": [{"contact_face": "(10-11)", "contact_strains_percent": [-4.7, -5.0], "area_angstrom2": 108.0, "formula": "Al46Gd41Sb50", "electron_barrier_eV": 0.74, "hole_barrier_eV": 0.83, "interface_energy_J_per_m2": -2.02, "rough_electron_barriers_at_the_semiconductors_upper_and_lower_faces_from_the_field_in_its_middle_eV": [0.91, 0.58], "depth_of_the_deepest_atom_whose_bonding_differs_from_the_bulks_angstrom": 4.5, "k_mesh": [4, 4, 1], "largest_force_eV_per_angstrom": 0.082, "relaxation_settled": true, "thickest_mixed_layer_angstrom": 6.6, "contact_atoms": 41, "contact_atoms_over_3.6_angstrom_from_the_semiconductors": 1, "structure_from_the_learned_potential": {"lattice_angstrom": [[8.74, 6.18, 0.0], [-8.74, 6.18, 0.0], [-2.968, 1.224, 36.686]], "species": ["Al", "Sb", "Gd", "Gd", "Al", "Gd", "Gd", "Gd", "Gd", "Al", "Gd", "Sb", "Sb", "Sb", "Gd", "Gd", "Al", "Sb", "Gd", "Gd", "Gd", "Al", "Gd", "Gd", "Gd", "Sb", "Sb", "Al", "Al", "Gd", "Sb", "Al", "Sb", "Sb", "Al", "Sb", "Al", "Sb", "Sb", "Al", "Al", "Al", "Al", "Al", "Al", "Sb", "Sb", "Sb", "Sb", "Al", "Al", "Al", "Al", "Sb", "Sb", "Sb", "Sb", "Al", "Al", "Al", "Al", "Sb", "Sb", "Sb", "Sb", "Al", "Al", "Al", "Al", "Sb", "Sb", "Sb", "Sb", "Al", "Al", "Al", "Al", "Sb", "Sb", "Sb", "Sb", "Al", "Al", "Al", "Al", "Sb", "Sb", "Sb", "Sb", "Al", "Al", "Al", "Sb", "Al", "Sb", "Sb", "Sb", "Sb", "Sb", "Sb", "Sb", "Al", "Al", "Gd", "Gd", "Gd", "Al", "Gd", "Al", "Al", "Al", "Sb", "Gd", "Gd", "Sb", "Sb", "Gd", "Gd", "Gd", "Gd", "Gd", "Gd", "Gd", "Gd", "Gd", "Sb", "Sb", "Gd", "Gd", "Gd", "Gd", "Gd", "Gd", "Gd", "Gd", "Gd", "Gd"], "cartesian_positions_angstrom": [[-0.391, 4.984, -16.362], [-0.188, 10.908, -16.438], [-2.728, 7.354, -16.096], [4.146, 7.891, -15.836], [2.277, 5.3, -15.646], [-1.011, 1.682, -15.754], [5.483, 4.636, -15.572], [0.691, 7.948, -15.716], [-5.804, 5.141, -15.705], [-2.734, 4.212, -15.27], [2.444, 2.394, -14.823], [5.936, 6.526, -13.351], [-3.775, 6.162, -13.493], [2.501, 9.26, -13.423], [-0.349, 4.961, -13.328], [-0.221, 11.088, -13.334], [-0.06, 1.924, -12.912], [-0.95, 8.103, -13.15], [-3.696, 9.281, -12.392], [3.069, 6.192, -12.469], [-3.363, 3.212, -12.354], [2.022, 3.208, -11.94], [-6.221, 6.259, -11.76], [-2.426, 6.584, -10.603], [1.238, 8.678, -10.646], [0.571, 5.432, -10.356], [-0.056, 11.414, -10.147], [-2.079, 9.541, -9.834], [-5.29, 8.436, -9.877], [-0.084, 2.341, -9.88], [4.363, 4.813, -9.827], [4.217, 7.847, -9.883], [-4.572, 4.497, -9.786], [-2.28, 1.667, -7.755], [0.088, 6.171, -7.713], [-2.178, 7.736, -7.665], [-4.43, 6.115, -7.669], [2.189, 7.838, -7.717], [2.112, 1.548, -7.617], [8.6, 6.157, -7.631], [4.33, 6.19, -7.546], [-2.185, 9.27, -5.463], [2.185, 3.09, -5.463], [2.185, 9.27, -5.463], [-2.185, 3.09, -5.463], [-4.37, 4.635, -5.463], [0.0, 10.816, -5.463], [0.0, 4.635, -5.463], [4.37, 4.635, -5.463], [0.0, 0.0, -3.278], [4.37, 6.18, -3.278], [-4.37, 6.18, -3.278], [0.0, 6.18, -3.278], [-2.185, 7.725, -3.278], [-6.555, 7.725, -3.278], [2.185, 7.725, -3.278], [6.555, 7.725, -3.278], [2.185, 3.09, -1.092], [-2.185, 3.09, -1.092], [-2.185, 9.27, -1.092], [2.185, 9.27, -1.092], [0.0, 10.816, -1.092], [4.37, 4.635, -1.092], [-4.37, 4.635, -1.092], [0.0, 4.635, -1.092], [4.37, 6.18, 1.092], [0.0, 6.18, 1.092], [0.0, 0.0, 1.092], [-4.37, 6.18, 1.092], [-6.555, 7.725, 1.092], [6.555, 7.725, 1.092], [-2.185, 7.725, 1.092], [2.185, 7.725, 1.092], [-2.185, 3.09, 3.278], [2.185, 9.27, 3.278], [2.185, 3.09, 3.278], [-2.185, 9.27, 3.278], [4.37, 4.635, 3.278], [0.0, 4.635, 3.278], [0.0, 10.816, 3.278], [-4.37, 4.635, 3.278], [0.0, 6.18, 5.463], [-4.37, 6.18, 5.463], [4.37, 6.18, 5.463], [0.0, 0.0, 5.463], [6.555, 7.725, 5.463], [2.185, 7.725, 5.463], [-6.555, 7.725, 5.463], [-2.185, 7.725, 5.463], [-2.254, 3.165, 7.5], [2.069, 9.404, 7.484], [-2.218, 9.416, 7.535], [-4.471, 4.694, 7.63], [2.386, 2.931, 7.795], [0.046, 4.676, 7.642], [-0.057, 11.01, 7.777], [4.354, 4.766, 7.925], [-2.276, 7.787, 9.672], [-6.289, 7.364, 10.19], [-2.316, 1.605, 9.686], [2.267, 7.797, 9.587], [-8.784, 6.603, 11.386], [0.061, 6.334, 10.063], [-2.937, 4.941, 10.166], [0.249, 3.215, 10.163], [-0.057, 9.656, 10.521], [4.319, 6.106, 10.67], [-4.092, 8.564, 12.064], [2.252, 4.988, 12.158], [-0.454, 4.93, 12.385], [-7.34, 4.951, 12.849], [6.618, 4.908, 12.347], [2.644, 8.311, 12.528], [-2.308, 2.26, 12.637], [-4.326, 4.738, 12.819], [-0.357, 7.651, 13.175], [1.238, 2.391, 13.296], [4.377, 5.804, 14.104], [-2.232, 5.871, 14.772], [-5.74, 6.065, 15.144], [1.236, 5.647, 15.29], [8.082, 6.196, 14.883], [-2.191, 9.3, 15.183], [4.569, 9.056, 15.514], [1.161, 9.3, 15.61], [-0.922, 3.109, 15.525], [3.455, 2.994, 15.242], [2.883, 7.569, 18.095], [-0.639, 7.568, 18.068], [6.574, 7.54, 17.888], [1.245, 1.64, 17.39], [-3.956, 7.557, 17.694], [-5.794, 4.818, 18.408], [-0.666, 10.821, 18.062], [-2.279, 4.582, 18.043], [0.908, 4.619, 18.764], [4.328, 4.628, 17.721]]}, "structure_relaxed_in_r2scan": {"lattice_angstrom": [[8.74, 6.18, 0.0], [-8.74, 6.18, 0.0], [-2.948, 1.242, 36.749]], "species": ["Al", "Sb", "Gd", "Gd", "Al", "Gd", "Gd", "Gd", "Gd", "Al", "Gd", "Sb", "Sb", "Sb", "Gd", "Gd", "Al", "Sb", "Gd", "Gd", "Gd", "Al", "Gd", "Gd", "Gd", "Sb", "Sb", "Al", "Al", "Gd", "Sb", "Al", "Sb", "Sb", "Al", "Sb", "Al", "Sb", "Sb", "Al", "Al", "Al", "Al", "Al", "Al", "Sb", "Sb", "Sb", "Sb", "Al", "Al", "Al", "Al", "Sb", "Sb", "Sb", "Sb", "Al", "Al", "Al", "Al", "Sb", "Sb", "Sb", "Sb", "Al", "Al", "Al", "Al", "Sb", "Sb", "Sb", "Sb", "Al", "Al", "Al", "Al", "Sb", "Sb", "Sb", "Sb", "Al", "Al", "Al", "Al", "Sb", "Sb", "Sb", "Sb", "Al", "Al", "Al", "Sb", "Al", "Sb", "Sb", "Sb", "Sb", "Sb", "Sb", "Sb", "Al", "Al", "Gd", "Gd", "Gd", "Al", "Gd", "Al", "Al", "Al", "Sb", "Gd", "Gd", "Sb", "Sb", "Gd", "Gd", "Gd", "Gd", "Gd", "Gd", "Gd", "Gd", "Gd", "Sb", "Sb", "Gd", "Gd", "Gd", "Gd", "Gd", "Gd", "Gd", "Gd", "Gd", "Gd"], "cartesian_positions_angstrom": [[-0.32, 4.969, -16.343], [-0.169, 10.845, -16.481], [-2.639, 7.411, -16.106], [4.17, 7.866, -15.871], [2.281, 5.234, -15.551], [-0.997, 1.634, -15.802], [5.484, 4.652, -15.642], [0.763, 7.932, -15.656], [-5.767, 5.095, -15.842], [-2.695, 4.248, -15.3], [2.427, 2.233, -14.873], [5.963, 6.515, -13.352], [-3.829, 6.211, -13.55], [2.531, 9.291, -13.412], [-0.328, 4.969, -13.32], [-0.157, 11.106, -13.408], [-0.129, 1.915, -12.898], [-0.957, 8.092, -13.167], [-3.694, 9.324, -12.463], [3.058, 6.272, -12.444], [-3.328, 3.227, -12.346], [2.01, 3.168, -12.039], [-6.216, 6.3, -11.751], [-2.426, 6.593, -10.622], [1.044, 8.648, -10.723], [0.531, 5.445, -10.323], [-0.11, 11.445, -10.175], [-2.083, 9.536, -9.793], [-5.325, 8.482, -9.9], [-0.09, 2.389, -9.886], [4.405, 4.829, -9.818], [4.003, 7.874, -9.896], [-4.552, 4.482, -9.759], [-2.244, 1.65, -7.724], [0.078, 6.179, -7.732], [-2.194, 7.721, -7.634], [-4.427, 6.11, -7.675], [2.181, 7.826, -7.707], [2.143, 1.541, -7.613], [8.636, 6.15, -7.647], [4.373, 6.208, -7.546], [-2.185, 9.27, -5.463], [2.185, 3.09, -5.463], [2.185, 9.27, -5.463], [-2.185, 3.09, -5.463], [-4.37, 4.635, -5.463], [0.0, 10.816, -5.463], [0.0, 4.635, -5.463], [4.37, 4.635, -5.463], [0.0, 0.0, -3.278], [4.37, 6.18, -3.278], [-4.37, 6.18, -3.278], [0.0, 6.18, -3.278], [-2.185, 7.725, -3.278], [-6.555, 7.725, -3.278], [2.185, 7.725, -3.278], [6.555, 7.725, -3.278], [2.185, 3.09, -1.092], [-2.185, 3.09, -1.092], [-2.185, 9.27, -1.092], [2.185, 9.27, -1.092], [0.0, 10.816, -1.092], [4.37, 4.635, -1.092], [-4.37, 4.635, -1.092], [0.0, 4.635, -1.092], [4.37, 6.18, 1.092], [0.0, 6.18, 1.092], [0.0, 0.0, 1.092], [-4.37, 6.18, 1.092], [-6.555, 7.725, 1.092], [6.555, 7.725, 1.092], [-2.185, 7.725, 1.092], [2.185, 7.725, 1.092], [-2.185, 3.09, 3.278], [2.185, 9.27, 3.278], [2.185, 3.09, 3.278], [-2.185, 9.27, 3.278], [4.37, 4.635, 3.278], [0.0, 4.635, 3.278], [0.0, 10.816, 3.278], [-4.37, 4.635, 3.278], [0.0, 6.18, 5.463], [-4.37, 6.18, 5.463], [4.37, 6.18, 5.463], [0.0, 0.0, 5.463], [6.555, 7.725, 5.463], [2.185, 7.725, 5.463], [-6.555, 7.725, 5.463], [-2.185, 7.725, 5.463], [-2.295, 3.148, 7.502], [2.062, 9.398, 7.496], [-2.205, 9.406, 7.545], [-4.489, 4.71, 7.603], [2.376, 2.92, 7.821], [0.023, 4.642, 7.622], [-0.058, 11.008, 7.748], [4.353, 4.765, 7.91], [-2.253, 7.788, 9.651], [-6.276, 7.384, 10.226], [-2.404, 1.673, 9.724], [2.233, 7.773, 9.574], [-8.785, 6.606, 11.486], [0.043, 6.312, 10.014], [-2.951, 4.934, 10.161], [0.197, 3.199, 10.173], [-0.035, 9.698, 10.569], [4.317, 6.103, 10.635], [-3.984, 8.401, 12.157], [2.251, 5.008, 12.11], [-0.433, 5.001, 12.366], [-7.166, 5.01, 12.82], [6.59, 4.89, 12.358], [2.664, 8.353, 12.531], [-2.286, 2.313, 12.719], [-4.292, 4.871, 12.822], [-0.414, 7.668, 13.131], [1.278, 2.416, 13.293], [4.326, 5.796, 14.067], [-2.194, 5.858, 14.87], [-5.732, 6.078, 15.244], [1.224, 5.635, 15.299], [8.175, 6.179, 14.858], [-2.151, 9.277, 15.247], [4.517, 9.074, 15.529], [1.118, 9.236, 15.651], [-0.88, 3.095, 15.562], [3.465, 2.979, 15.279], [2.92, 7.59, 18.121], [-0.651, 7.525, 18.192], [6.577, 7.465, 17.811], [1.257, 1.647, 17.488], [-3.945, 7.581, 17.739], [-5.816, 4.826, 18.465], [-0.667, 10.783, 18.077], [-2.268, 4.518, 18.106], [0.892, 4.629, 18.803], [4.299, 4.642, 17.732]]}}, {"contact_face": "(0001)", "contact_strains_percent": [-2.8, -4.7], "area_angstrom2": 108.0, "formula": "Al55Gd60Sb58", "electron_barrier_eV": 0.83, "hole_barrier_eV": 0.74, "interface_energy_J_per_m2": -1.89, "k_mesh": [4, 2, 1], "largest_force_eV_per_angstrom": 0.1, "relaxation_settled": true, "thickest_mixed_layer_angstrom": 5.2, "contact_atoms": 60, "contact_atoms_over_3.6_angstrom_from_the_semiconductors": 20, "structure_from_the_learned_potential": {"lattice_angstrom": [[0.0, 6.18, 0.0], [-17.48, 0.0, 0.0], [-3.688, -2.404, 46.765]], "species": ["Gd", "Gd", "Gd", "Gd", "Gd", "Gd", "Gd", "Gd", "Gd", "Gd", "Al", "Sb", "Sb", "Sb", "Sb", "Sb", "Al", "Gd", "Gd", "Gd", "Al", "Al", "Gd", "Gd", "Gd", "Gd", "Gd", "Al", "Sb", "Gd", "Al", "Al", "Sb", "Al", "Sb", "Sb", "Al", "Sb", "Sb", "Sb", "Sb", "Al", "Al", "Al", "Sb", "Al", "Al", "Al", "Al", "Sb", "Sb", "Sb", "Al", "Al", "Al", "Al", "Sb", "Sb", "Sb", "Sb", "Al", "Al", "Al", "Al", "Sb", "Sb", "Sb", "Sb", "Al", "Al", "Al", "Al", "Sb", "Sb", "Sb", "Sb", "Al", "Al", "Al", "Al", "Sb", "Sb", "Sb", "Sb", "Al", "Al", "Al", "Al", "Sb", "Sb", "Sb", "Sb", "Al", "Al", "Al", "Al", "Sb", "Sb", "Sb", "Sb", "Al", "Sb", "Sb", "Al", "Sb", "Al", "Sb", "Al", "Al", "Sb", "Al", "Sb", "Al", "Al", "Sb", "Sb", "Al", "Sb", "Sb", "Sb", "Gd", "Al", "Gd", "Gd", "Gd", "Al", "Sb", "Sb", "Al", "Gd", "Gd", "Al", "Sb", "Gd", "Gd", "Gd", "Gd", "Al", "Gd", "Sb", "Al", "Sb", "Gd", "Sb", "Gd", "Gd", "Gd", "Gd", "Gd", "Gd", "Gd", "Gd", "Gd", "Gd", "Gd", "Gd", "Gd", "Gd", "Gd", "Gd", "Gd", "Gd", "Gd", "Gd", "Gd", "Gd", "Gd", "Gd", "Gd", "Gd", "Gd", "Gd", "Gd"], "cartesian_positions_angstrom": [[-11.988, 3.704, -19.064], [-1.656, 3.972, -18.987], [-8.574, 3.486, -18.86], [-6.772, 0.475, -18.836], [-3.26, 0.744, -18.838], [-15.417, 4.108, -18.811], [-10.11, 0.399, -18.716], [-13.597, 0.863, -18.364], [-17.296, 0.885, -17.697], [-5.052, 3.712, -17.531], [-17.423, 4.159, -16.62], [-2.218, 2.425, -16.299], [-5.098, 0.586, -16.29], [-11.07, 1.975, -16.324], [-8.512, 5.042, -16.21], [-15.063, 2.692, -16.109], [-14.966, 5.799, -15.936], [-7.757, 1.994, -15.731], [-12.079, 4.867, -15.775], [-2.511, 5.442, -15.291], [-17.122, 5.6, -14.564], [-9.975, 0.302, -14.232], [-13.117, 1.649, -13.993], [-0.064, 2.371, -13.964], [-6.411, 5.269, -13.908], [-4.183, 2.378, -13.893], [-9.633, 3.422, -13.394], [-11.992, 5.156, -12.781], [-6.868, 2.057, -12.516], [-15.042, 4.92, -12.485], [-3.644, 5.423, -12.425], [-0.89, 5.394, -12.366], [-15.331, 1.794, -11.972], [-8.762, 0.025, -11.952], [-2.16, 1.535, -11.865], [-11.094, 1.369, -11.675], [-6.543, 3.064, -9.941], [-13.158, 4.731, -9.926], [-4.34, 4.601, -9.918], [-17.445, 4.618, -9.883], [-8.719, 4.615, -9.786], [-11.006, 3.184, -9.725], [-15.237, 3.061, -9.669], [-2.157, 3.049, -9.672], [-6.538, 1.546, -7.717], [-4.393, 6.136, -7.688], [-0.016, 6.157, -7.671], [-13.092, 6.171, -7.667], [-8.734, 0.023, -7.623], [-10.92, 1.547, -7.616], [-15.301, 1.484, -7.576], [-2.202, 1.476, -7.568], [-10.925, 3.09, -5.463], [-6.555, 3.09, -5.463], [-2.185, 3.09, -5.463], [-15.295, 3.09, -5.463], [-13.11, 4.635, -5.463], [-8.74, 4.635, -5.463], [-4.37, 4.635, -5.463], [0.0, 4.635, -5.463], [-8.74, 0.0, -3.278], [-4.37, 0.0, -3.278], [0.0, 0.0, -3.278], [-13.11, 0.0, -3.278], [-10.925, 1.545, -3.278], [-6.555, 1.545, -3.278], [-2.185, 1.545, -3.278], [-15.295, 1.545, -3.278], [-6.555, 3.09, -1.092], [-2.185, 3.09, -1.092], [-15.295, 3.09, -1.092], [-10.925, 3.09, -1.092], [-8.74, 4.635, -1.092], [-4.37, 4.635, -1.092], [0.0, 4.635, -1.092], [-13.11, 4.635, -1.092], [-4.37, 0.0, 1.092], [0.0, 0.0, 1.092], [-13.11, 0.0, 1.092], [-8.74, 0.0, 1.092], [-6.555, 1.545, 1.092], [-2.185, 1.545, 1.092], [-15.295, 1.545, 1.092], [-10.925, 1.545, 1.092], [-2.185, 3.09, 3.278], [-15.295, 3.09, 3.278], [-10.925, 3.09, 3.278], [-6.555, 3.09, 3.278], [-4.37, 4.635, 3.278], [0.0, 4.635, 3.278], [-13.11, 4.635, 3.278], [-8.74, 4.635, 3.278], [0.0, 0.0, 5.463], [-13.11, 0.0, 5.463], [-8.74, 0.0, 5.463], [-4.37, 0.0, 5.463], [-2.185, 1.545, 5.463], [-15.295, 1.545, 5.463], [-10.925, 1.545, 5.463], [-6.555, 1.545, 5.463], [-2.233, 3.2, 7.525], [-17.441, 4.568, 7.556], [-4.45, 4.67, 7.638], [-15.21, 3.065, 7.64], [-13.045, 4.606, 7.666], [-6.615, 3.07, 7.674], [-8.79, 4.614, 7.699], [-10.922, 2.96, 7.782], [-17.345, 0.134, 9.503], [-2.163, 1.593, 9.626], [-4.486, 0.176, 9.699], [-15.175, 1.595, 9.853], [-13.089, 6.042, 9.921], [-8.772, 6.089, 9.952], [-6.682, 1.705, 10.007], [-10.949, 1.537, 10.198], [-2.191, 3.457, 11.494], [-0.026, 5.041, 11.828], [-4.491, 4.738, 11.87], [-13.412, 4.305, 12.138], [-7.483, 4.022, 12.24], [-9.996, 5.547, 12.323], [-16.812, 2.112, 12.405], [-5.036, 1.51, 12.939], [-10.779, 2.637, 13.27], [-13.78, 1.833, 13.334], [-8.008, 1.021, 13.391], [-2.218, 1.989, 13.808], [-12.143, 6.008, 13.834], [-2.207, 5.095, 14.108], [-15.575, 5.586, 14.154], [-5.337, 4.594, 14.741], [-15.542, 2.687, 15.238], [-9.608, 5.497, 15.478], [-6.991, 2.132, 16.063], [-12.976, 4.177, 16.066], [-0.644, 1.53, 16.269], [-3.686, 3.008, 16.239], [-12.922, 1.11, 16.438], [-10.183, 2.49, 16.545], [-0.68, 4.67, 16.687], [-6.905, 5.163, 16.997], [-3.737, 6.146, 17.196], [-15.615, 5.922, 17.261], [-15.777, 2.999, 18.61], [-1.904, 3.156, 19.048], [-10.356, 0.342, 19.063], [-5.228, 3.42, 19.068], [-8.577, 3.501, 19.162], [-12.098, 3.273, 19.306], [-0.279, 0.06, 19.449], [-6.733, 0.461, 19.576], [-13.86, 0.09, 19.631], [-10.395, 4.468, 22.119], [-8.688, 1.385, 22.19], [-13.945, 4.247, 22.201], [-12.066, 1.26, 22.236], [-17.396, 4.33, 22.118], [-15.71, 1.301, 22.158], [-3.391, 4.674, 21.976], [-1.733, 1.455, 22.322], [-6.889, 4.439, 22.188], [-5.083, 1.518, 22.296], [-10.315, 0.259, 25.191], [-8.599, 3.33, 25.118], [-13.896, 0.222, 25.005], [-12.156, 3.328, 25.036], [-17.439, 0.319, 25.056], [-15.727, 3.393, 25.093], [-3.443, 0.339, 25.196], [-1.692, 3.504, 25.126], [-6.948, 0.369, 25.05], [-5.083, 3.541, 25.06]]}, "structure_relaxed_in_r2scan": {"lattice_angstrom": [[0.0, 6.18, 0.0], [-17.48, 0.0, 0.0], [-3.711, -2.417, 46.782]], "species": ["Gd", "Gd", "Gd", "Gd", "Gd", "Gd", "Gd", "Gd", "Gd", "Gd", "Al", "Sb", "Sb", "Sb", "Sb", "Sb", "Al", "Gd", "Gd", "Gd", "Al", "Al", "Gd", "Gd", "Gd", "Gd", "Gd", "Al", "Sb", "Gd", "Al", "Al", "Sb", "Al", "Sb", "Sb", "Al", "Sb", "Sb", "Sb", "Sb", "Al", "Al", "Al", "Sb", "Al", "Al", "Al", "Al", "Sb", "Sb", "Sb", "Al", "Al", "Al", "Al", "Sb", "Sb", "Sb", "Sb", "Al", "Al", "Al", "Al", "Sb", "Sb", "Sb", "Sb", "Al", "Al", "Al", "Al", "Sb", "Sb", "Sb", "Sb", "Al", "Al", "Al", "Al", "Sb", "Sb", "Sb", "Sb", "Al", "Al", "Al", "Al", "Sb", "Sb", "Sb", "Sb", "Al", "Al", "Al", "Al", "Sb", "Sb", "Sb", "Sb", "Al", "Sb", "Sb", "Al", "Sb", "Al", "Sb", "Al", "Al", "Sb", "Al", "Sb", "Al", "Al", "Sb", "Sb", "Al", "Sb", "Sb", "Sb", "Gd", "Al", "Gd", "Gd", "Gd", "Al", "Sb", "Sb", "Al", "Gd", "Gd", "Al", "Sb", "Gd", "Gd", "Gd", "Gd", "Al", "Gd", "Sb", "Al", "Sb", "Gd", "Sb", "Gd", "Gd", "Gd", "Gd", "Gd", "Gd", "Gd", "Gd", "Gd", "Gd", "Gd", "Gd", "Gd", "Gd", "Gd", "Gd", "Gd", "Gd", "Gd", "Gd", "Gd", "Gd", "Gd", "Gd", "Gd", "Gd", "Gd", "Gd", "Gd"], "cartesian_positions_angstrom": [[-11.994, 3.71, -19.182], [-1.663, 4.044, -19.128], [-8.78, 3.406, -18.793], [-6.849, 0.342, -18.835], [-3.307, 0.808, -18.888], [-15.318, 4.189, -18.878], [-10.114, 0.338, -18.756], [-13.556, 0.893, -18.406], [-17.299, 0.912, -17.932], [-5.07, 3.706, -17.633], [-17.42, 4.201, -16.709], [-2.164, 2.482, -16.387], [-5.126, 0.634, -16.303], [-11.034, 2.01, -16.423], [-8.58, 5.053, -16.196], [-15.048, 2.713, -16.212], [-14.997, 5.863, -15.972], [-7.793, 2.017, -15.744], [-12.034, 4.889, -15.878], [-2.528, 5.5, -15.332], [-17.135, 5.517, -14.562], [-9.978, 0.337, -14.222], [-13.07, 1.652, -14.096], [0.048, 2.307, -14.064], [-6.429, 5.321, -13.896], [-4.14, 2.449, -13.906], [-9.604, 3.425, -13.271], [-12.065, 5.136, -12.852], [-6.815, 2.092, -12.474], [-15.13, 4.995, -12.382], [-3.634, 5.51, -12.401], [-0.94, 5.281, -12.398], [-15.21, 1.876, -11.986], [-8.722, 0.089, -11.956], [-2.047, 1.544, -11.929], [-11.112, 1.302, -11.678], [-6.511, 3.084, -9.941], [-13.14, 4.736, -9.889], [-4.326, 4.635, -9.907], [-17.46, 4.622, -9.877], [-8.725, 4.609, -9.813], [-11.018, 3.154, -9.734], [-15.232, 3.08, -9.654], [-2.168, 3.052, -9.73], [-6.548, 1.551, -7.714], [-4.387, 6.155, -7.68], [-0.028, 6.16, -7.669], [-13.1, 6.178, -7.651], [-8.737, 0.005, -7.636], [-10.918, 1.544, -7.612], [-15.311, 1.487, -7.574], [-2.203, 1.503, -7.593], [-10.925, 3.09, -5.463], [-6.555, 3.09, -5.463], [-2.185, 3.09, -5.463], [-15.295, 3.09, -5.463], [-13.11, 4.635, -5.463], [-8.74, 4.635, -5.463], [-4.37, 4.635, -5.463], [0.0, 4.635, -5.463], [-8.74, 0.0, -3.278], [-4.37, 0.0, -3.278], [0.0, 0.0, -3.278], [-13.11, 0.0, -3.278], [-10.925, 1.545, -3.278], [-6.555, 1.545, -3.278], [-2.185, 1.545, -3.278], [-15.295, 1.545, -3.278], [-6.555, 3.09, -1.092], [-2.185, 3.09, -1.092], [-15.295, 3.09, -1.092], [-10.925, 3.09, -1.092], [-8.74, 4.635, -1.092], [-4.37, 4.635, -1.092], [0.0, 4.635, -1.092], [-13.11, 4.635, -1.092], [-4.37, 0.0, 1.092], [0.0, 0.0, 1.092], [-13.11, 0.0, 1.092], [-8.74, 0.0, 1.092], [-6.555, 1.545, 1.092], [-2.185, 1.545, 1.092], [-15.295, 1.545, 1.092], [-10.925, 1.545, 1.092], [-2.185, 3.09, 3.278], [-15.295, 3.09, 3.278], [-10.925, 3.09, 3.278], [-6.555, 3.09, 3.278], [-4.37, 4.635, 3.278], [0.0, 4.635, 3.278], [-13.11, 4.635, 3.278], [-8.74, 4.635, 3.278], [0.0, 0.0, 5.463], [-13.11, 0.0, 5.463], [-8.74, 0.0, 5.463], [-4.37, 0.0, 5.463], [-2.185, 1.545, 5.463], [-15.295, 1.545, 5.463], [-10.925, 1.545, 5.463], [-6.555, 1.545, 5.463], [-2.22, 3.179, 7.547], [-17.452, 4.581, 7.559], [-4.435, 4.661, 7.622], [-15.228, 3.072, 7.643], [-13.067, 4.622, 7.663], [-6.616, 3.085, 7.662], [-8.794, 4.631, 7.699], [-10.935, 2.984, 7.763], [-17.362, 0.115, 9.544], [-2.158, 1.597, 9.668], [-4.47, 0.161, 9.683], [-15.198, 1.598, 9.842], [-13.103, 6.076, 9.919], [-8.801, 6.106, 9.976], [-6.67, 1.689, 9.956], [-10.959, 1.571, 10.139], [-2.175, 3.452, 11.551], [-0.029, 5.043, 11.87], [-4.47, 4.774, 11.89], [-13.424, 4.342, 12.15], [-7.45, 4.028, 12.19], [-9.95, 5.648, 12.381], [-16.831, 2.088, 12.434], [-4.993, 1.584, 12.877], [-10.805, 2.659, 13.234], [-13.805, 1.837, 13.284], [-7.957, 1.043, 13.418], [-2.207, 1.951, 13.879], [-12.138, 6.009, 13.837], [-2.2, 5.049, 14.18], [-15.538, 5.592, 14.216], [-5.276, 4.569, 14.838], [-15.542, 2.667, 15.246], [-9.597, 5.544, 15.482], [-6.932, 2.135, 16.105], [-12.94, 4.139, 15.967], [-0.608, 1.456, 16.33], [-3.564, 2.97, 16.371], [-12.963, 1.089, 16.546], [-10.193, 2.521, 16.534], [-0.693, 4.604, 16.814], [-6.881, 5.19, 17.022], [-3.685, 6.078, 17.31], [-15.594, 5.866, 17.359], [-15.75, 2.961, 18.655], [-1.929, 2.958, 19.115], [-10.329, 0.392, 19.106], [-5.26, 3.48, 19.11], [-8.568, 3.517, 19.19], [-12.046, 3.359, 19.3], [-0.257, -0.018, 19.588], [-6.741, 0.487, 19.637], [-13.802, 0.2, 19.747], [-10.378, 4.488, 22.163], [-8.728, 1.385, 22.243], [-13.967, 4.157, 22.17], [-12.034, 1.217, 22.323], [-17.429, 4.242, 22.199], [-15.736, 1.257, 22.229], [-3.376, 4.709, 21.986], [-1.76, 1.438, 22.389], [-6.897, 4.387, 22.235], [-5.066, 1.509, 22.312], [-10.273, 0.244, 25.396], [-8.613, 3.272, 25.174], [-13.895, 0.14, 24.949], [-12.167, 3.267, 25.066], [-17.494, 0.244, 25.029], [-15.755, 3.352, 25.054], [-3.444, 0.332, 25.147], [-1.771, 3.488, 25.136], [-6.959, 0.386, 24.963], [-5.076, 3.651, 25.06]]}}], "notes_on_the_results": {"notes": ["in all of its cells the two crystals have mixed, so the interface isn't abrupt: the barrier there is that of the mixed layer found, and not of the contact's own crystal and face, and the interface energy includes the heat of that reaction, as far as this thin cell and short search let it go", "the search could add or remove atoms at the chemical potentials given, as if from a reservoir, and the interface energy includes what that gained; had the two crystals been their only source, with pure elements left over, the same cells would give −1.89 J/m², or less if those elements reacted in turn"]}, "run_times": ["structure search with the learned potential PET-MAD, 3 runs (116 to 173 atoms): 869 to 1,238 s each on 16 vCPUs (AMD EPYC).", "r²SCAN relaxation in our DFT code (137 atoms): 595 s on 16 vCPUs (AMD EPYC).", "r²SCAN single point in our DFT code, 2 runs (137 to 173 atoms): 452 to 628 s each on 60 vCPUs (Intel Xeon).", "r²SCAN relaxation in our DFT code (173 atoms): 799 s on 60 vCPUs (AMD EPYC)."]}